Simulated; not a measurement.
{"formula": "Ba3Sb2(PO4)4", "space_group": "C2/c", "property": "orbital make-up of the electronic states", "method": {"name": "r²SCAN, with Löwdin's projections of the states", "program": "our DFT code", "known_error": "In our tests on 61 crystals, our DFT code and VASP agreed within 0.05 eV on a centre and 1 point on a share nine times in ten, but another choice of orbitals often changes a share by 10 to 60% of itself, and typically moves a centre by 0.1 eV, or by 0.3 for an early metal's d and 0.7 for a metal's p."}, "notes": ["Our DFT code projects the states on free atoms' orbitals, made orthogonal by Löwdin's method, and our own script averages over energy, so counts and shares are approximate.", "A shell's centre is the mean energy of the middle 80% of its filled states, over all its element's atoms, and its marks are the means around their 10% and 90% points. Its count includes its share of the bonds, so a formally empty shell has one too.", "What a shell has below the lowest energy that is counted, as in the 2s bands of N, O and F, is left out, so its count can be short.", "Energies are from the valence-band top, and states are counted down to −12 eV, or −17 for Ba 5p and Sb 5s. A shell may have gaps between its marks, so its centre is a mean and needn't be a level. Weight in a distant band can pull a mark far out, and the centre too.", "The shares of the highest filled and the lowest empty state are means over any states that are degenerate with them. Those within 0.3 eV can differ, since a flatter band nearby can outweigh that state.", "The rest of the states lies in shells that aren't named, such as most elements' outer s, or in no orbital, as between the atoms. Most metals' empty p shells aren't projected on, so their neighbours' counts and shares take in part of that weight.", "The empty d shell of Ba is projected on for the shares, and not for the counts.", "The d shell of Ba is wide enough to take in part of the neighbours' states, so its weight in the filled states can be too high.", "These states are calculated without spin–orbit coupling, which would split Ba 5p and Sb 5p.", "The remaining notes are on the crystal's structure and ground state.", "The gap in r²SCAN is typically 20 to 30% too narrow, by our tests."], "structure": {"cell": {"a": 20.6, "b": 8.521, "c": 8.96, "beta": 108.05}, "sites": [["Ba", "4e", 0, 0.039, 0.25], ["Ba", "8f", 0.2163, 0.0669, 0.7736], ["Sb", "8f", 0.0853, 0.4603, 0.6968], ["P", "8f", 0.1171, 0.2065, 0.0091], ["P", "8f", 0.144, 0.3073, 0.4483], ["O", "8f", 0.0667, 0.3076, 0.3778], ["O", "8f", 0.08, 0.0707, 0.0585], ["O", "8f", 0.0856, 0.3669, 0.0397], ["O", "8f", 0.1028, 0.2034, 0.8282], ["O", "8f", 0.163, 0.3615, 0.6255], ["O", "8f", 0.169, 0.4443, 0.359], ["O", "8f", 0.1807, 0.1559, 0.446], ["O", "8f", 0.1938, 0.2018, 0.0918]], "relaxed_in": "r²SCAN", "starting_structure": "a calculated one from the Open Quantum Materials Database"}, "values": {"filled_shells": {"Ba 5p": {"electrons_per_atom": 6.0, "centre_eV": -10.22, "lower_mark_eV": -10.4, "upper_mark_eV": -8.8}, "Sb 5s": {"electrons_per_atom": 1.7, "centre_eV": -5.89, "lower_mark_eV": -9.9, "upper_mark_eV": -0.4}, "Sb 5p": {"electrons_per_atom": 1.4, "centre_eV": -4.03, "lower_mark_eV": -7.3, "upper_mark_eV": -0.8}, "P 3p": {"electrons_per_atom": 1.1, "centre_eV": -4.96, "lower_mark_eV": -7.0, "upper_mark_eV": -2.7}, "O 2p": {"electrons_per_atom": 5.1, "centre_eV": -2.84, "lower_mark_eV": -6.5, "upper_mark_eV": -0.6}}, "shares_within_0.3_eV_of_the_valence_band_top_percent": {"O 2p": 83, "Sb 5s": 9, "Sb 5p": 4, "Ba 5d": 1, "the rest": 3}, "shares_within_0.3_eV_of_the_conduction_band_bottom_percent": {"Sb 5p": 67, "O 2p": 14, "Ba 5d": 4, "P 3p": 1, "Sb 5s": 1, "the rest": 13}, "shares_of_the_highest_filled_state_percent": {"O 2p": 76, "Sb 5s": 15, "Sb 5p": 5, "the rest": 3}, "shares_of_the_lowest_empty_state_percent": {"Sb 5p": 68, "O 2p": 14, "Ba 5d": 2, "P 3p": 2, "Sb 5s": 1, "the rest": 13}}, "ground_state": {"method": "r²SCAN", "program": "our DFT code", "energy_above_hull_meV_per_atom": 0, "magnetic_order": "none"}, "notes_on_the_results": {"notes": ["The highest energy at which Ba 5p holds most of the states is −9.98 eV, with no empty range between that and the next filled states."]}, "run_times": {"this_property": ["Our DFT code, r²SCAN single point with density of states, 2 runs (50 atoms, 48 k-points, 7×7×7 k-mesh for the density of states): 2.1 to 3.0 min each on 16 vCPUs (AMD EPYC).", "Of these, the runs added for the analysis of the shells (methods run: r²SCAN) used 47 vCPU-minutes.", "Of these, the runs added for the analysis of the band edges (methods run: r²SCAN) used 34 vCPU-minutes.", "A calculation may also rest on runs that weren't added for it."]}}